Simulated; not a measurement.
{"formula": "MnPdAs2", "space_group": "Pmn2_1", "property": "electric field gradients and quadrupole couplings", "method": {"name": "r²SCAN", "program": "dft", "known_error": "In our tests on 74 crystals, none a known magnet or with a U, 83 quadrupole couplings lay typically 10% from the measured ones, but small ones can be far off, and in four salts with nearly degenerate d orbitals Fe's Mössbauer splittings were mostly 1.6 to 3 times too large."}, "notes": ["The gradients are for atoms at rest. Vzz is the tensor's principal value of largest size. A coupling is the size of eQVzz/h, for the isotope's tabulated quadrupole moment Q (Stone, IAEA, INDC(NDS)-0833, 2021). A site's number counts its element's sites in the structure's order.", "The gradients are those of the magnetic state, whose order, uneven filling of the orbitals or slight distortion can give a site a gradient or an asymmetry that the structure's symmetry forbids. Where it makes a site's atoms differ, the largest is given. An NQR line leaves out the hyperfine field of that order, which would split it.", "The remaining notes are on the crystal's structure and ground state.", "r²SCAN can give a metal moments that are too large, or that the real one lacks, and can choose the wrong order."], "caution": "Some of these results are doubtful; see the notes after them.", "structure": {"cell": {"a": 3.783, "b": 5.625, "c": 6.512}, "sites": [["Mn", "2a", 0, 0.2408, 0], ["Pd", "2a", 0, 0.7403, 0.048], ["As", "2a", 0, 0.0304, 0.3549], ["As", "2a", 0, 0.5241, 0.6931]], "relaxed_in": "r²SCAN", "starting_structure": "a calculated one from the Open Quantum Materials Database"}, "values": {"sites": {"Mn": {"Vzz_1e21_V_per_m2": -1.79, "asymmetry": 0.97, "isotope": "55Mn", "quadrupole_coupling_size_MHz": 14.3, "highest_NQR_line_MHz": 3.8}, "Pd": {"Vzz_1e21_V_per_m2": null}, "As1": {"Vzz_1e21_V_per_m2": 7.34, "asymmetry": 0.58, "Vzz_axis": "at 15° to its shortest bond (to Pd)", "isotope": "75As", "quadrupole_coupling_size_MHz": 55.2, "highest_NQR_line_MHz": 29.1}, "As2": {"Vzz_1e21_V_per_m2": 13.0, "asymmetry": 0.76, "Vzz_axis": "at 88° to its shortest bond (to Mn)", "isotope": "75As", "quadrupole_coupling_size_MHz": 97.6, "highest_NQR_line_MHz": 53.3}}}, "ground_state": {"method": "r²SCAN", "program": "dft", "energy_above_hull_meV_per_atom": 54, "magnetic_order": "ferromagnetic"}, "notes_on_the_results": {"notes": ["In 10²¹ V/m², Vzz comes out as −1.96 (asymmetry 0.13) at Pd. That isn't given as a value, since it's what is left of large parts that cancel, on which our codes have disagreed.", "By Löwdin's projections, As1's p orbital along the axis of Vzz holds 1.19 electrons, and the two across it 1.28 each on average; As2's p orbital along the axis of Vzz holds 1.11 electrons, and the two across it 1.30 each on average. These counts move charge from anions to cations, so they compare only between sites with like neighbours, and to about 0.03 electron. In our tests an imbalance of under 0.2 electron followed the gradient poorly.", "At Mn, a coarser mesh of k-points may change the gradient by up to a quarter, or by 0.04 × 10²¹ V/m² where it is small.", "Where the asymmetry is near 1, Vzz's sign and axis say little."]}, "run_times": {"this_property": ["r²SCAN single point with electric field gradients, 2 runs (8 atoms, spin-polarised): 95 s (1,344 k-points) and 3.5 min (2,880 k-points) on 16 vCPUs (AMD EPYC).", "r²SCAN single point (8 atoms, 720 k-points, spin-polarised): 78 s on 16 vCPUs (AMD EPYC).", "Together these used 1.7 vCPU-hours."]}}